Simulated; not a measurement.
{"formula": "LaNi4Cu8", "space_group": "I4/mmm", "property": "plasma frequency and Fermi velocity", "method": {"name": "r²SCAN", "program": "The DFT code and BoltzTraP2 26.3.1", "known_error": "In our tests on 28 metals, its plasma frequencies missed the measured ones by 13% in the median and were mostly too high, most of all in the magnets Fe and FeSn, at 1.7 and 2.6 times the measured."}, "notes": ["BoltzTraP2 interpolated the bands from 780 irreducible k-points. The sums over the Fermi surface are at 300 K, without spin–orbit coupling. The plasma frequency is Drude's, unscreened. All electrons are taken to have one mean free path λ, which isn't calculated. Correlations that make electrons heavier are left out."], "structure": {"cell": {"a": 8.362, "c": 4.784}, "sites": [["La", "2a", 0, 0, 0], ["Ni", "8f", 0.25, 0.25, 0.25], ["Cu", "8i", 0.3542, 0, 0], ["Cu", "8j", 0.2669, 0.5, 0]], "relaxed_in": "r²SCAN", "starting_structure": "a calculated one from the Alexandria database"}, "values": {"plasma_frequency_eV": 3.56, "rms_fermi_velocity_1e5_m_per_s": 3.67, "resistivity_times_mean_free_path_1e-16_ohm_m2": 15.1, "lowest_plasma_frequency_eV": 3.45, "highest_plasma_frequency_eV": 3.62, "resistivity_times_mean_free_path_along_best_axis_1e-16_ohm_m2": 15.0, "resistivity_times_mean_free_path_along_worst_axis_1e-16_ohm_m2": 15.4}, "ground_state": {"method": "r²SCAN", "program": "dft", "energy_above_hull_meV_per_atom": 40, "magnetic_order": "none"}, "notes_on_the_results": {"notes": ["The plasma frequency is 3.62 eV in the ab plane and 3.45 along c, with a root mean square of 3.56. On their own k-mesh, these sums have 0.46 states per eV and atom at the Fermi level.", "The resistivity times λ is 15.0 × 10⁻¹⁶ Ω m² in the ab plane and 15.4 along c, with a harmonic mean of 15.1."]}, "run_times": {"this_property": ["r²SCAN single point with band energies (13 atoms, 256 k-points, bands at 60 k-points): 28 s on 4 vCPUs (AMD EPYC).", "r²SCAN single point with band energies, 7 runs (13 atoms, 256 k-points): from 12 s (bands at 120 k-points) to 29 s (bands at 320 k-points) on 16 vCPUs, summing to 2.6 min.", "BoltzTraP2, band interpolation and Boltzmann transport, 4 runs (13 atoms, 9 bands): from 3 s (120 irreducible k-points) to 9 s (780 irreducible k-points) on 4 vCPUs (AMD EPYC), summing to 22 s.", "Together these used 44 vCPU-minutes."]}}